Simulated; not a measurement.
{"formula": "BaPd2Al", "space_group": "R-3m", "property": "orbital make-up of the electronic states", "method": {"name": "r²SCAN, with Löwdin's projections of the states", "program": "our DFT code", "known_error": "In our tests on 61 crystals, our DFT code and VASP agreed within 0.05 eV on a centre and 1 point on a share nine times in ten, but another choice of orbitals often changes a share by 10 to 60% of itself, and typically moves a centre by 0.1 eV, or by 0.3 for an early metal's d and 0.7 for a metal's p."}, "notes": ["Our DFT code projects the states on free atoms' orbitals, made orthogonal by Löwdin's method, and our own script averages over energy, so counts and shares are approximate.", "A shell's centre is the mean energy of the middle 80% of its filled states, over all its element's atoms, and its marks are the means around their 10% and 90% points. Its count includes its share of the bonds, so a formally empty shell has one too.", "Energies are from the Fermi level, and states are counted down to −12 eV, or −17 for Ba 5p and Al 3p. A shell may have gaps between its marks, so its centre is a mean and needn't be a level. Weight in a distant band can pull a mark far out, and the centre too.", "Densities of states are of both spins, and are converged to about 5%, except beside narrow peaks and in dips. Those at the Fermi level are averaged over about 0.1 eV, so beside a steep edge they take in its tail.", "The rest of the states lies in shells that aren't named, such as most elements' outer s, or in no orbital, as between the atoms. Most metals' empty p shells aren't projected on, so their neighbours' counts and shares take in part of that weight.", "The empty d shell of Ba is projected on for the shares, and not for the counts.", "The d shell of Ba is wide enough to take in part of the neighbours' states, so its weight at the Fermi level can be too high.", "These states are calculated without spin–orbit coupling, which would split Ba 5p."], "values": {"filled_shells": {"Ba 5p": {"electrons_per_atom": 6.0, "centre_eV": -13.8, "lower_mark_eV": -14.0, "upper_mark_eV": -13.5}, "Pd 4d": {"electrons_per_atom": 9.5, "centre_eV": -3.13, "lower_mark_eV": -4.6, "upper_mark_eV": -1.9}, "Al 3p": {"electrons_per_atom": 2.2, "centre_eV": -2.75, "lower_mark_eV": -5.2, "upper_mark_eV": -0.4}}, "states_at_the_fermi_level_per_eV_per_atom": 0.48, "mean_states_per_eV_per_atom_in_ranges_from_the_fermi_level": {"−1.5 to 0 eV": 0.38, "−0.3 to 0 eV": 0.42, "0 to 0.3 eV": 0.46, "0 to 1.5 eV": 0.6}, "shares_at_the_fermi_level_percent": {"Al 3p": 29, "Ba 5d": 26, "Pd 4d": 18, "the rest": 27}, "states_at_the_fermi_level_per_eV_per_atom_of_its_element": {"Ba 5d": 0.5, "Pd 4d": 0.18, "Al 3p": 0.55}}, "structure": {"cell": {"a": 4.387, "c": 17.127}, "sites": [["Ba", "3a", 0, 0, 0], ["Pd", "6c", 0, 0, 0.1976], ["Al", "3b", 0, 0, 0.5]], "relaxed_in": "r²SCAN", "starting_structure": "a calculated one from the Alexandria database"}, "ground_state": {"method": "r²SCAN", "program": "our DFT code", "energy_above_hull_meV_per_atom": 20, "magnetic_order": "none"}, "notes_on_the_results": {"notes": ["Within 1.5 eV of the Fermi level the density of states, per eV and atom and averaged over about 0.1 eV, is highest (0.91) at +1.30 eV. Within 1.5 eV of the Fermi level it is lowest (0.33) at −0.60 eV.", "The remaining notes are on the crystal's structure and ground state.", "The crystal lies 20 meV per atom above another structure of this formula, one from OQMD in space group Pmmn."]}, "run_times": {"this_property": ["Our DFT code, r²SCAN single point with density of states, 2 runs (4 atoms, 10×10×10 k-mesh, 18×18×18 k-mesh for the density of states): 10 s each on 16 vCPUs (AMD EPYC).", "Of these, the runs added for the analysis of the shells (methods run: r²SCAN) used 2.7 vCPU-minutes.", "Of these, the runs added for the analysis of the Fermi level (methods run: r²SCAN) used 2.7 vCPU-minutes.", "A calculation may also rest on runs that weren't added for it."]}}